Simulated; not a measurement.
{"material": "amorphous Zn₇₁Ga₁₉Sn₁₀ oxide", "family": "amorphous oxide semiconductors", "design": {"base": "Zn", "second": "Sn", "second_percent": 10, "third": "Ga", "third_percent": 19, "fourth": null, "fourth_percent": 0}, "nominal_atomic_percent": {"Ga": 8.66, "O": 54.44, "Sn": 4.56, "Zn": 32.35}, "method": "The learned potential PET-MAD-S 1.6 cooled 6 melts of about 101 atoms (starting temperature 2700 to 3300 K) at 59 to 72 K/ps, with its pressure corrected to DFT's, to 45% of their starting temperature, and then to 300 K in a few ps. r²SCAN+rVV10 then relaxed each glass's atoms and volume at 0 K. Springs kept the hot anions from pairing. So fast a quench leaves more disorder than a real glass has, and the composition may really crystallise or unmix. VASP then calculated the cells in r²SCAN+rVV10 at one k-point, without spin. A cell counts as relaxed if no force is over 0.15 eV/Å. A learned potential proposes how the ions follow a strain or a field, and directions in which it slides are pinned. That can leave one cell's modulus a fifth too high. The moduli are Voigt's averages, an upper bound. Neighbours are counted within 1.32 times the cation's usual distance to its three nearest anions, and their means are over the cations. The mean bond length averages each kind of bond's median. The formation energy is from the elements' crystals and molecules, whose runs had their own cutoff and k-meshes, with no correction. The electrons' responses are plain r²SCAN's. ε∞ is from our DFT code, by perturbation theory on a 3×3×3 mesh, with the cells as VASP had relaxed them. The ions' part of κ is VASP's, with Born charges from a finite field at one k-point. The spectrum is VASP's, of independent electrons on a 3×3×3 mesh, with the empty bands raised by HSE06's shift. Tauc's line is fitted where α is 30,000 to 200,000 per cm, and no gap is given where it ends well below the cells' lowest transitions. The index is at 633 nm, from our DFT code's ε∞, with that spectrum's dispersion.", "check_against_measurements": {"summary": "Against measurements on dense films and bulk glasses of oxides and oxynitrides, this method's mean error, and its root-mean-square error in a change, were: density 1% low and 5% (45 cases); Young's modulus 18% low and 21% (29 cases); index 1% high and 3% (34 cases); dielectric constant κ 3% low and 37% (76 cases); Tauc gap 13% low and 23% (31 cases, and 1 with no value). Over amorphous materials of all sorts, they were 1% high and 2% for 50 bond lengths, and 1% high and 13% for 53 coordination numbers. No formation energy or thermal conductivity was compared. Those cases had ε∞ from VASP's finite field at one k-point, so the index and κ with our DFT code's ε∞ haven't been compared with measurements.", "properties": {"density": {"bar": "met", "least_change_taken_as_resolved": "12%"}, "Young's modulus": {"bar": "missed, with an error in a change of 21% (23% among films), against a bar of 11% and 64% for predicting no change", "least_change_taken_as_resolved": "26%"}, "refractive index": {"bar": "missed, with an error in a change of 4.1% among films, against a bar of 3.5% and 19% for predicting no change", "least_change_taken_as_resolved": "7%"}, "dielectric constant κ": {"bar": "missed, with an error in a change of 37% (45% among films), against a bar of 15% and 90% for predicting no change", "least_change_taken_as_resolved": "57%"}, "mean bond length": {"bar": "missed, with an error in a change of 2.7% among films, against a bar of 2% and 22% for predicting no change", "least_change_taken_as_resolved": "4%"}, "mean coordination number": {"bar": "missed, with an error in a change of 13% (15% among films), against a bar of 10% and 69% for predicting no change", "least_change_taken_as_resolved": "17%"}}}, "density_g_per_cm3": {"mean": 5.594, "standard_error": 0.037, "cells": 6}, "youngs_modulus_gpa": {"mean": 98.35, "standard_error": 3.029, "cells": 6}, "refractive_index": {"mean": 2.067, "standard_error": 0.011, "cells": 4}, "static_dielectric_constant": {"mean": 13.99, "standard_error": 0.882, "cells": 4}, "mean_coordination": {"mean": 4.399, "standard_error": 0.033, "cells": 6}, "mean_bond_length_angstrom": {"mean": 1.977, "standard_error": 0.002, "cells": 6}, "formation_energy_ev_per_atom": {"mean": -1.671, "standard_error": 0.004, "cells": 6}, "reuss_lower_bound_on_youngs_modulus_gpa": 90.313, "neighbours": {"Ga": {"O": {"number": 4.442, "median_distance_angstrom": 1.881}}, "O": {"Ga": {"number": 0.7, "median_distance_angstrom": 1.881}, "Sn": {"number": 0.473, "median_distance_angstrom": 2.069}, "Zn": {"number": 2.506, "median_distance_angstrom": 1.987}}, "Sn": {"O": {"number": 5.571, "median_distance_angstrom": 2.069}}, "Zn": {"O": {"number": 4.219, "median_distance_angstrom": 1.987}}}, "notes_on_the_results": {"remarks": ["HSE06's highest filled and lowest empty levels at Γ, which may be a defect's, lie 2.61, 2.40, 2.52, 2.66 eV apart in the cells. It puts the six levels on each side of the gap 1.26 eV further apart, on average, than r²SCAN does.", "No Tauc gap is given, since the fitted line ends below the cells' lowest transitions.", "The cells' own indices are 2.092, 2.066, 2.039, 2.071, and those cells' mean density is 5.586 g/cm³."]}, "run_times": ["r²SCAN response to a field in our DFT code, 4 runs (99 to 103 atoms): 27 to 35 s each on one H100."]}